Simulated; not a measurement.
{"formula": "Zn2Ge3O8", "space_group": "C2/m", "property": "lattice thermal conductivity", "of": {"temperature_K": 300}, "method": {"name": "the phonons' Boltzmann equation with three-phonon, four-phonon and isotope scattering, and wave-like tunnelling between branches, on forces from r²SCAN", "program": "The DFT code, phono3py 4.13 and FourPhonon 1.3, with our own scripts for the force constants", "known_error": "In our test of r²SCAN near 300 K on 44 crystals that are bonded in three dimensions, it lay typically 13% above single crystals' measured values and 50% above polycrystals', and one in ten was off by a factor of 2."}, "notes": ["The crystal is taken as perfectly ordered, and any mixing of its elements on one kind of site, as in a solid solution, would usually lower the conductivity, and greatly if their masses differ widely.", "The conductivity is a mean over directions, for the perfect lattice as it is at 0 K, whether or not that survives to this temperature.", "The force constants were fitted to the forces in 108 randomly displaced supercells, with Born charges found by perturbation theory with r²SCAN.", "The strongest bonds set the cubic forces' share, which says little of a loosely held atom.", "The carriers' medians are weighted by the heat that each mode carries, and that of the free path needn't be the product of the other two. These medians follow whichever modes still carry the heat, so more scattering can raise them.", "Branches are counted from the lowest at each wavevector.", "The phonons' mesh has 630 wavevectors, and a listed mode's share of the heat is that of all its equivalent wavevectors together. The modes nearest Γ also stand for the longer waves that the mesh misses, so their shares, and those of the lowest frequencies, depend on the mesh.", "Tunnelling between branches is in the conductivity, and is left out of the shares of the heat and of the medians.", "The grains' walls are taken to scatter every phonon. The values by axis within one grain have the bulk crystal's tunnelling.", "An element's sites are numbered in the order in which the structure lists them.", "Wavevectors q are in the reciprocal axes of the conventional cell.", "The remaining notes are on the crystal's structure and ground state.", "The gap in r²SCAN is typically 20 to 30% too narrow, by our tests."], "caution": "The crystal's structure or ground state is in some doubt; see the notes after the results.", "values": {"conductivity_W_per_m_K": 11, "conductivity_by_axis_W_per_m_K": {"a": 9.5, "b": 9.6, "c": 13}, "isotopically_pure_conductivity_W_per_m_K": 11, "conductivity_in_100_nm_grains_W_per_m_K": 6.2, "conductivity_by_axis_within_one_100_nm_grain_W_per_m_K": {"a": 4.6, "b": 6.4, "c": 7.7}, "frequency_below_which_heat_is_carried_in_100_nm_grains_cm-1": {"50%": 87, "90%": 293}, "percent_of_heat_by_the_lowest_three_branches_in_100_nm_grains": 74, "lattice_thermal_diffusivity_mm2_per_s": 3.7, "isochoric_heat_capacity_MJ_per_m3_K": 2.9, "heat_carriers": {"median_free_path_nm": 68, "median_speed_km_per_s": 4.1, "median_lifetime_ps": 15, "percent_of_heat_capacity_that_carries_half_the_heat": 0.51}, "frequency_below_which_heat_is_carried_cm-1": {"50%": 67, "90%": 191}, "percent_of_heat_by_frequency_cm-1": {"0 to 50": 29, "50 to 100": 49, "100 to 150": 9, "150 to 200": 4, "200 to 250": 2, "250 to 300": 2, "300 to 350": 1, "over 350": 4}, "percent_of_heat_by_branch": {"1": 24, "2": 36, "3": 25, "4": 1, "5": 1, "6": 1, "7 to 39": 12}, "modes_that_carry_the_most_heat": [{"branch": 3, "at": "q = (0, 0, 1/9)", "equivalent_wavevectors": 2, "frequency_cm-1": 57, "speed_km_per_s": 7.5, "lifetime_ps": 40, "percent_of_heat": 3.8}, {"branch": 2, "at": "q = (1/5, 0, 0)", "equivalent_wavevectors": 2, "frequency_cm-1": 19, "speed_km_per_s": 3.1, "lifetime_ps": 250, "percent_of_heat": 3.7}, {"branch": 1, "at": "q = (0, 0, 1/9)", "equivalent_wavevectors": 2, "frequency_cm-1": 25, "speed_km_per_s": 4.3, "lifetime_ps": 110, "percent_of_heat": 3.4}, {"branch": 3, "at": "q = (1/5, 0, 0)", "equivalent_wavevectors": 2, "frequency_cm-1": 46, "speed_km_per_s": 6.5, "lifetime_ps": 52, "percent_of_heat": 3.4}, {"branch": 3, "at": "q = (0, 1/7, 0)", "equivalent_wavevectors": 2, "frequency_cm-1": 65, "speed_km_per_s": 7.3, "lifetime_ps": 28, "percent_of_heat": 2.9}, {"branch": 2, "at": "q = (1/5, 0, −1/9)", "equivalent_wavevectors": 2, "frequency_cm-1": 33, "speed_km_per_s": 4.5, "lifetime_ps": 85, "percent_of_heat": 2.8}, {"branch": 3, "at": "q = (1/5, 0, −1/9)", "equivalent_wavevectors": 2, "frequency_cm-1": 65, "speed_km_per_s": 7.3, "lifetime_ps": 32, "percent_of_heat": 2.7}, {"branch": 2, "at": "q = (1/5, 1/7, −1/9)", "equivalent_wavevectors": 4, "frequency_cm-1": 53, "speed_km_per_s": 4.1, "lifetime_ps": 41, "percent_of_heat": 2.0}], "heat_capacity_weighted_anharmonic_linewidth_percent_of_frequency": 2.0, "cubic_forces_at_classical_thermal_displacements_percent_of_harmonic": 13, "four_phonon_percent_of_heat_carrying_phonons_scattering": 7, "tunnelling_percent_of_conductivity": 4}, "structure": {"cell": {"a": 9.794, "b": 5.693, "c": 4.926, "beta": 101.47}, "sites": [["Zn", "4i", 0.2929, 0, 0.9027], ["Ge", "2a", 0, 0, 0], ["Ge", "4h", 0, 0.2578, 0.5], ["O", "4i", 0.0993, 0, 0.3664], ["O", "4i", 0.3944, 0, 0.6006], ["O", "8j", 0.1137, 0.2261, 0.8645]], "relaxed_in": "r²SCAN", "starting_structure": "a calculated one from the Alexandria database"}, "ground_state": {"method": "r²SCAN", "program": "dft", "energy_above_hull_meV_per_atom": 34, "magnetic_order": "none"}, "notes_on_the_results": {"notes": ["The conductivity would be 8% higher without four-phonon scattering, and 1% lower in the relaxation-time approximation.", "Our own correction for the longest sound waves, which phono3py's mesh samples poorly, gives 16% of the conductivity.", "Tunnelling isn't calculated again for the mean values without four-phonon scattering, with one isotope of each element and in grains, but is held at 0.47 W/(m K).", "By the fitted force constants, the lowest optical mode at Γ is 132 cm⁻¹, with 98% of its kinetic energy on Zn; and the lowest mode of the waves that double the cell, at the zone-boundary point q = (1, 0, 0), is 30 cm⁻¹, moving the atoms mostly along b, with 62% of its kinetic energy on Ge (41% on Ge2 and 21% on Ge1) and 32% on O (15% on O3). Under 40 cm⁻¹ the fit can be off by tens of cm⁻¹, and can hide a weak instability.", "A separate calculation of its harmonic spectrum, by frozen waves, found no imaginary mode at its own wavevectors.", "The remaining notes are on the crystal's structure and ground state.", "Another structure of this formula, one from the Materials Project in space group P4_332, lies 28 meV per atom below the crystal."]}, "run_times": {"this_property": ["Drawing of randomly displaced supercells: 2 s on 4 vCPUs (Intel Xeon).", "r²SCAN single point, 60 runs: from 12 s (39 atoms, 6 k-points) to 31 s (65 atoms, 6 k-points) on 4 vCPUs (AMD EPYC), summing to 19 min.", "r²SCAN single point, 52 runs: from 9 s to 25 s (both of those: 65 atoms, 9 k-points) on 16 vCPUs, summing to 11 min.", "r²SCAN DFPT permittivity and Born charges with their ground state (13 atoms, 135 k-points, further k-points of its own for the field's response): 23 s on 16 vCPUs (AMD EPYC).", "phono3py and FourPhonon, phonon Boltzmann transport with three-phonon scattering and randomly sampled four-phonon processes, after a fit of force constants to given forces (13 atoms, 630 three-phonon q-points): 6.3 min on 16 vCPUs (AMD EPYC).", "Together these used 6.1 vCPU-hours."]}}